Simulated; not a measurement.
{"title": "Electromigration barriers: the Ru vacancy on Ru(10-11)", "crystal": {"formula": "Ru", "structure": "hcp", "space group": "P6_3/mmc (194)", "r²SCAN conventional cell's edges in Å, and its angles": [2.704, 2.704, 4.262, 90.0, 90.0, 120.0]}, "face": "An ideal cut, bare and relaxed, with no search for a reconstruction. Of this plane's 2 ideal cuts it's the lowest in r²SCAN. Those cuts are all between whole layers. A face with only part of its top layer wasn't among them, and can be lower.", "method": "Plane-wave PAW DFT, in a periodic slab of 80 atoms, 8.5 Å thick, with its lowest layers held, about 15 Å of vacuum and a dipole correction, at the perfect crystal's lattice at 0 K, with no spin–orbit coupling or zero-point energy. The learned potential PET-MAD proposed the starting structures, and gives none of the values. Structures and vibrations are r²SCAN's, without spin, with 0.25 eV of Gaussian smearing and k-points about 0.19 Å⁻¹ apart. Energies are single points on an interpolated mesh that is twice as fine, extrapolated from 0.15 eV of smearing to none, each with a search for lower electronic and magnetic states at 0.29 Å⁻¹. PBEsol and RPBE take those structures, scaled to their own volumes of the crystal. The smooth cutoff's middle is 450 eV in r²SCAN and 360 eV in the others.", "lab_check": "This method missed its lab check. The main method differed from 11 measured barriers of a metal's own adatom, on faces of Al, Cu, Ir, Rh and W, by 22% on average (9 too high), and gave no value for 1 more. Our limit for passing is 20%. Vacancies, formation energies and compounds' faces are unchecked.", "our_tests": "In r²SCAN, on pure metals, larger slabs moved 47 defects' easiest barriers on average by 5% of their mean size (0.29 eV at most, and 8 by over 10%), their formation energies by 10% (0.22 eV, and 22), and 39 activation energies by 4% (0.28 eV, and 7). Denser k-points moved barriers and activation energies by under 1% on average, and δD's prefactor by up to twofold. Compounds' faces weren't tested so. A search can miss a lower form or route. ", "about": "As this defect travels it carries 1 Ru atom the other way. A migration barrier is the highest saddle of the lowest route found on which the defect advances without end, over the lowest form that has the same atoms, which needn't lie on that route. How much it carries depends on its number too, so the activation energy adds its formation energy, with atoms taken from or given to the bulk. δD is its number per area in equilibrium, with its vibrations' entropy, times its diffusion coefficient and an atom's volume, on a terrace with no steps or thermal expansion. Neither δD nor the activation energy is given where it forms for under 0.15 eV in this slab, since a face with so cheap a defect wouldn't stay as it was cut. Rates are from classical harmonic transition-state theory, with the forms in equilibrium with each other, and are poor for barriers under about 0.15 eV. All methods use r²SCAN's vibrations of all the free atoms, in which any mode under 0.8 THz counts as that, but for a saddle's unstable one. Diffusion is that of a walk on the listed hops. A hop with no prefactor of its own takes that of r²SCAN's limiting one, and a form with no vibrations of its own takes the entropy of r²SCAN's lowest. The walk's count of parallel paths can be threefold off. The temperatures stand for a working chip, an accelerated test and the hottest step in making its wiring, at zero pressure. The current's force isn't calculated here. Lengths are in Å, volumes in Å³, charges in e and moments in μB. Directions have three indices. Bader charges are rough, and are left out where the program found their basins unstable.", "search": {"about": "The potential tried hops of near atoms into an empty site, and of two in a chain where one alone fell back. The defect had to stay within about 5 Å across, with at most three further misplaced atoms or empty sites, and no deeper than 1.6 Å. It sought no saddle over 7 eV. r²SCAN screened the likely hops by single points, and refined the lowest routes by climbing-image elastic bands.", "on the potential": {"forms": 2, "elastic bands": 11}, "in r²SCAN": {"single points": 6, "relaxations": 2, "elastic bands": 3}}, "formation energy of its lowest form, eV": {"r²SCAN": 1.25, "PBEsol": 1.34, "RPBE": 1.14, "spread": "0.21 eV, or 17% of their mean size"}, "supercell": [[10.8169, 0.0, 0.0], [5.4085, 9.726, 0.0], [0.0, 0.0, 24.0]], "top layers of the clean face, in r²SCAN": {"Ru": {"mean Bader charge": -0.05}}, "forms, with energies over each method's lowest": [{"form": 1, "energy, eV": {"r²SCAN": 0.0, "PBEsol": 0.0, "RPBE": 0.0}, "in r²SCAN": {"parts": [{"part": "Ru vacancy", "site's depth under the top": 0.0, "neighbours": {"Ru": "1 at 2.50, 2 at 2.59, 2 at 2.63, 1 at 2.66, 2 at 2.72"}, "neighbours in the perfect cell": {"Ru": "1 at 2.52, 4 at 2.61, 1 at 2.67, 2 at 2.70"}}], "structure": {"elements, in order": "Ru79", "positions": [[12.169, 3.9534, 6.5], [1.3521, 1.334, 6.8421], [2.7042, 2.8256, 8.5525], [2.7042, 0.2061, 8.8946], [4.0563, 3.9534, 6.5], [4.0563, 1.334, 6.8421], [5.4085, 2.8256, 8.5525], [5.4085, 0.2061, 8.8946], [5.4085, 8.8164, 6.5], [5.4085, 6.197, 6.8421], [6.7606, 7.6886, 8.5525], [6.7606, 5.0691, 8.8946], [6.7606, 3.9534, 6.5], [6.7606, 1.334, 6.8421], [8.1127, 2.8256, 8.5525], [8.1127, 0.2061, 8.8946], [8.1127, 8.8164, 6.5], [8.1127, 6.197, 6.8421], [9.4648, 7.6886, 8.5525], [9.4648, 5.0691, 8.8946], [9.4648, 3.9534, 6.5], [9.4648, 1.334, 6.8421], [10.8169, 2.8256, 8.5525], [10.8169, 0.2061, 8.8946], [10.8169, 8.8164, 6.5], [10.8169, 6.197, 6.8421], [12.169, 7.6886, 8.5525], [12.169, 5.0691, 8.8946], [13.5211, 8.8164, 6.5], [13.5211, 6.197, 6.8421], [14.8732, 7.6886, 8.5525], [4.0563, 5.0691, 8.8946], [1.3558, 1.6972, 10.5987], [2.7043, 3.9387, 10.9455], [2.7043, 0.5552, 12.7161], [12.1679, 2.7986, 13.0025], [2.7041, 4.3223, 14.6685], [4.0528, 1.6972, 10.5988], [5.3981, 3.9385, 10.9601], [5.3973, 0.5692, 12.6825], [4.0574, 2.7987, 13.0026], [5.3947, 4.2977, 14.6617], [5.4293, 1.6795, 14.9506], [5.4086, 6.57, 10.6101], [6.7683, 8.8083, 10.9513], [6.7623, 5.4268, 12.6874], [5.4174, 7.6753, 13.036], [6.7534, 9.2102, 14.6449], [6.7472, 6.5301, 14.9469], [6.7616, 1.697, 10.5961], [8.1128, 3.948, 10.944], [8.1128, 0.5557, 12.6716], [6.7679, 2.7928, 13.0067], [8.1127, 4.3509, 14.6848], [8.1128, 1.6712, 14.9218], [8.1127, 6.5609, 10.6108], [9.4571, 8.8082, 10.9513], [9.4632, 5.4268, 12.6874], [8.1128, 7.6534, 13.0191], [9.4723, 9.2105, 14.645], [9.4781, 6.5304, 14.9469], [9.4638, 1.6969, 10.5961], [10.8273, 3.9385, 10.9601], [10.8281, 0.5691, 12.6824], [9.4575, 2.7928, 13.0067], [10.8307, 4.2979, 14.6617], [10.7967, 1.6794, 14.9502], [10.8168, 6.57, 10.6101], [12.1652, 8.8092, 10.9409], [12.1724, 5.426, 12.6897], [10.8081, 7.6754, 13.0361], [12.1832, 9.1847, 14.6669], [12.1661, 6.5354, 14.9473], [13.5212, 6.5674, 10.6038], [14.8771, 8.8092, 10.9408], [4.0531, 5.426, 12.6897], [13.5212, 7.6579, 13.0133], [14.8592, 9.1846, 14.6667], [4.0595, 6.5357, 14.9473]]}}}, {"form": 2, "energy, eV": {"r²SCAN": 0.17, "PBEsol": 0.23, "RPBE": 0.16}, "in r²SCAN": {"parts": [{"part": "Ru vacancy", "site's depth under the top": 0.3}]}}], "hops, with energies likewise": [{"hop": 1, "from form": 1, "to form": 1, "moves": ["Ru goes 2.75 Å, from Ru's site to Ru's site"], "saddle, eV": {"r²SCAN": 1.04, "PBEsol": 1.12, "RPBE": 1.0}, "r²SCAN Vineyard prefactor from form 1, THz": 13.0}, {"hop": 2, "from form": 1, "to form": 2, "moves": ["Ru goes 2.65 Å, from Ru's site to Ru's site"], "saddle, eV": {"r²SCAN": 1.12, "PBEsol": 1.27, "RPBE": 1.09}}, {"hop": 3, "from form": 2, "to form": 1, "moves": ["Ru goes 2.51 Å, from Ru's site to Ru's site"], "saddle, eV": {"r²SCAN": 1.4, "PBEsol": 1.5, "RPBE": 1.31}, "r²SCAN Vineyard prefactor from form 1, THz": 24.0}], "directions": {"along [010]": {"the hops in one period of r²SCAN's route, each in some orientation and sense": [1], "limiting hop": {"r²SCAN": 1, "PBEsol": 1, "RPBE": 1}, "migration barrier, eV": {"r²SCAN": 1.04, "PBEsol": 1.12, "RPBE": 1.0, "spread": "0.12 eV, or 12% of their mean size"}, "activation energy, with its formation, eV": {"r²SCAN": 2.3, "PBEsol": 2.46, "RPBE": 2.13, "spread": "0.33 eV, or 14% of their mean size"}, "rates": {"r²SCAN unstable mode, i THz": 1.5, "r²SCAN Vineyard prefactor from form 1, in the fixed cell, THz": 13.0, "log10 of the passages over one such saddle each way, per second, over the number of defects in the lowest form": {"100 °C": {"r²SCAN": -1.0, "PBEsol": -2.0, "RPBE": -0.4, "spread": 1.6}, "300 °C": {"r²SCAN": 3.9, "PBEsol": 3.2, "RPBE": 4.3, "spread": 1.1}, "400 °C": {"r²SCAN": 5.3, "PBEsol": 4.7, "RPBE": 5.6, "spread": 0.9}}}, "log10 of the defect's own diffusion coefficient at 300 °C, in cm²/s": {"r²SCAN": -11.2, "PBEsol": -11.9, "RPBE": -10.8}, "log10 of δD, in cm³/s": {"100 °C": {"r²SCAN": -40.3, "PBEsol": -42.6, "RPBE": -38.1, "spread": 4.5}, "300 °C": {"r²SCAN": -29.5, "PBEsol": -30.9, "RPBE": -28.0, "spread": 2.9}, "400 °C": {"r²SCAN": -26.5, "PBEsol": -27.7, "RPBE": -25.2, "spread": 2.5}}, "limiting saddle, in r²SCAN": {"moving atoms": [{"element": "Ru", "off the straight line": 0.09, "neighbours": {"Ru": "1 at 2.37, 1 at 2.46, 2 at 2.80, 2 at 2.82"}, "Bader charge": 0.04, "moment": 1.14}], "structure": {"elements, in order": "Ru79", "positions": [[12.169, 3.9534, 6.5], [1.3521, 1.334, 6.8421], [2.7042, 2.8256, 8.5525], [2.7042, 0.2061, 8.8946], [4.0563, 3.9534, 6.5], [4.0563, 1.334, 6.8421], [5.4085, 2.8256, 8.5525], [5.4085, 0.2061, 8.8946], [5.4085, 8.8164, 6.5], [5.4085, 6.197, 6.8421], [6.7606, 7.6886, 8.5525], [6.7606, 5.0691, 8.8946], [6.7606, 3.9534, 6.5], [6.7606, 1.334, 6.8421], [8.1127, 2.8256, 8.5525], [8.1127, 0.2061, 8.8946], [8.1127, 8.8164, 6.5], [8.1127, 6.197, 6.8421], [9.4648, 7.6886, 8.5525], [9.4648, 5.0691, 8.8946], [9.4648, 3.9534, 6.5], [9.4648, 1.334, 6.8421], [10.8169, 2.8256, 8.5525], [10.8169, 0.2061, 8.8946], [10.8169, 8.8164, 6.5], [10.8169, 6.197, 6.8421], [12.169, 7.6886, 8.5525], [12.169, 5.0691, 8.8946], [13.5211, 8.8164, 6.5], [13.5211, 6.197, 6.8421], [14.8732, 7.6886, 8.5525], [4.0563, 5.0691, 8.8946], [1.3553, 1.6849, 10.5967], [2.6954, 3.9527, 10.9362], [2.7365, 0.5896, 12.7713], [12.1408, 2.7945, 12.9824], [2.7368, 4.216, 14.6683], [4.0563, 1.6999, 10.579], [5.4172, 3.9527, 10.9362], [5.3762, 0.5895, 12.7713], [4.0563, 2.8662, 12.8684], [5.3759, 4.2162, 14.6683], [4.0567, 1.766, 14.9674], [5.4091, 6.5768, 10.6108], [6.7705, 8.8131, 10.96], [6.7591, 5.4241, 12.6822], [5.4225, 7.6744, 13.0459], [6.7527, 9.2253, 14.6643], [6.7373, 6.4986, 14.9506], [6.7573, 1.6848, 10.5967], [8.104, 3.9355, 10.9566], [8.1137, 0.5544, 12.6858], [6.7888, 2.7944, 12.9824], [8.0988, 4.3058, 14.6811], [8.1574, 1.6751, 14.9484], [8.1144, 6.5698, 10.6171], [9.4648, 8.8131, 10.9692], [9.4648, 5.421, 12.6857], [8.0969, 7.643, 13.0233], [9.4648, 9.0514, 14.6429], [9.4648, 6.4748, 14.9702], [9.4648, 1.6864, 10.5954], [10.8256, 3.9354, 10.9566], [10.8159, 0.5544, 12.6857], [9.4648, 2.7834, 13.0068], [10.8308, 4.3058, 14.6811], [10.7723, 1.6751, 14.9483], [10.8152, 6.5698, 10.6171], [12.1591, 8.8131, 10.96], [12.1705, 5.4241, 12.6822], [10.8326, 7.643, 13.0233], [12.1768, 9.2252, 14.6643], [12.1923, 6.4986, 14.9506], [13.5205, 6.5768, 10.6108], [14.8732, 8.8091, 10.9475], [4.0563, 5.4316, 12.6705], [13.5071, 7.6744, 13.0458], [14.8732, 9.148, 14.6965], [4.0563, 6.4909, 14.9315]]}}}, "across [010]": {"the hops in one period of r²SCAN's route, each in some orientation and sense": [3, 2], "limiting hop": {"r²SCAN": 3, "PBEsol": 3, "RPBE": 3}, "migration barrier, eV": {"r²SCAN": 1.4, "PBEsol": 1.5, "RPBE": 1.31, "spread": "0.19 eV, or 14% of their mean size"}, "activation energy, with its formation, eV": {"r²SCAN": 2.65, "PBEsol": 2.84, "RPBE": 2.45, "spread": "0.40 eV, or 15% of their mean size"}, "rates": {"r²SCAN unstable mode, i THz": 2.5, "r²SCAN Vineyard prefactor from form 1, in the fixed cell, THz": 24.0, "log10 of the passages over one such saddle each way, per second, over the number of defects in the lowest form": {"100 °C": {"r²SCAN": -5.6, "PBEsol": -6.9, "RPBE": -4.3, "spread": 2.6}, "300 °C": {"r²SCAN": 1.1, "PBEsol": 0.2, "RPBE": 1.9, "spread": 1.7}, "400 °C": {"r²SCAN": 2.9, "PBEsol": 2.1, "RPBE": 3.6, "spread": 1.5}}}, "log10 of the defect's own diffusion coefficient at 300 °C, in cm²/s": {"r²SCAN": -13.3, "PBEsol": -14.2, "RPBE": -12.5}, "log10 of δD, in cm³/s": {"100 °C": {"r²SCAN": -44.0, "PBEsol": -46.6, "RPBE": -41.2, "spread": 5.4}, "300 °C": {"r²SCAN": -31.5, "PBEsol": -33.2, "RPBE": -29.7, "spread": 3.5}, "400 °C": {"r²SCAN": -28.1, "PBEsol": -29.5, "RPBE": -26.5, "spread": 3.0}}, "limiting saddle, in r²SCAN": {"moving atoms": [{"element": "Ru", "off the straight line": 0.16, "neighbours": {"Ru": "1 at 2.38, 1 at 2.43, 1 at 2.54, 1 at 2.73, 1 at 2.75"}, "Bader charge": -0.02}], "structure": {"elements, in order": "Ru79", "positions": [[12.169, 3.9534, 6.5], [1.3521, 1.334, 6.8421], [2.7042, 2.8256, 8.5525], [2.7042, 0.2061, 8.8946], [4.0563, 3.9534, 6.5], [4.0563, 1.334, 6.8421], [5.4085, 2.8256, 8.5525], [5.4085, 0.2061, 8.8946], [5.4085, 8.8164, 6.5], [5.4085, 6.197, 6.8421], [6.7606, 7.6886, 8.5525], [6.7606, 5.0691, 8.8946], [6.7606, 3.9534, 6.5], [6.7606, 1.334, 6.8421], [8.1127, 2.8256, 8.5525], [8.1127, 0.2061, 8.8946], [8.1127, 8.8164, 6.5], [8.1127, 6.197, 6.8421], [9.4648, 7.6886, 8.5525], [9.4648, 5.0691, 8.8946], [9.4648, 3.9534, 6.5], [9.4648, 1.334, 6.8421], [10.8169, 2.8256, 8.5525], [10.8169, 0.2061, 8.8946], [10.8169, 8.8164, 6.5], [10.8169, 6.197, 6.8421], [12.169, 7.6886, 8.5525], [12.169, 5.0691, 8.8946], [13.5211, 8.8164, 6.5], [13.5211, 6.197, 6.8421], [14.8732, 7.6886, 8.5525], [4.0563, 5.0691, 8.8946], [1.3565, 1.703, 10.6086], [2.7217, 3.9385, 10.9483], [2.7041, 0.5898, 12.6927], [12.1981, 2.8264, 13.0445], [2.7197, 1.6856, 14.9545], [4.0588, 1.6991, 10.6145], [5.3957, 3.9438, 10.9514], [5.4221, 0.5582, 12.6928], [4.057, 2.7848, 13.0269], [5.4333, 4.3152, 14.6847], [5.4146, 1.6651, 14.9393], [5.4022, 6.5588, 10.6184], [6.7685, 8.8149, 10.9453], [6.7477, 5.4183, 12.6839], [5.4398, 7.69, 13.0026], [6.7696, 9.2172, 14.6826], [6.8231, 6.5307, 14.9352], [6.761, 1.7047, 10.6047], [8.1142, 3.9433, 10.9406], [8.1115, 0.5488, 12.6963], [6.7673, 2.7926, 13.0168], [8.1164, 4.3286, 14.6518], [8.1045, 1.6775, 14.9499], [8.1174, 6.56, 10.6043], [9.4804, 8.803, 10.9638], [9.4831, 5.4317, 12.6818], [8.1158, 7.6678, 13.0112], [9.4726, 9.188, 14.6694], [9.5019, 6.5421, 14.9558], [9.4595, 1.6887, 10.6039], [10.7979, 3.93, 10.9233], [10.8383, 0.5903, 12.6847], [9.4616, 2.7999, 13.0144], [10.7967, 4.3057, 14.6851], [10.825, 1.6944, 14.9518], [10.8114, 6.5579, 10.5941], [12.1798, 8.7986, 10.9584], [12.1467, 5.4051, 12.5411], [10.804, 7.676, 12.9944], [12.1711, 9.1499, 14.6914], [13.001, 5.5559, 14.7564], [13.5291, 6.5642, 10.6024], [14.8748, 8.7992, 10.959], [4.0556, 5.447, 12.7666], [13.4996, 7.6357, 13.0302], [14.8828, 9.2348, 14.6683], [4.2722, 6.76, 15.0742]]}}}}, "repeated in a wider and thicker slab of 144 sites, with no vibrations": {"formation energy, eV": {"r²SCAN": 1.18, "PBEsol": 1.27, "RPBE": 1.07}, "migration barrier, eV": {"along [010]": {"r²SCAN": 1.11, "PBEsol": 1.17, "RPBE": 1.04}, "across [010]": {"r²SCAN": 1.47, "PBEsol": 1.57, "RPBE": 1.38}}, "notes": ["The search found other magnetic states, lower by up to 0.05 eV in r²SCAN. Their energies are used, but their structures weren't relaxed again. r²SCAN tends to overstate metals' magnetism."]}, "for reference, copper's vacancy on (111), calculated alike": {"migration barrier, eV": {"r²SCAN": 0.74, "PBEsol": 0.75, "RPBE": 0.63}, "activation energy, with its formation, eV": {"r²SCAN": 1.61, "PBEsol": 1.68, "RPBE": 1.35}}, "doubts": ["Some of these results are doubtful; see the notes after them."], "notes_on_the_results": {"doubts": ["Some of its structures, but not all, have moments on the slab's held underside, and their magnetism lowers them by up to 0.06 eV in r²SCAN. So that much of its energies' differences may not be the defect's own.", "The search found other magnetic states, lower by up to 0.06 eV in r²SCAN. Their energies are used, but their structures weren't relaxed again. r²SCAN tends to overstate metals' magnetism."]}, "run_times": ["r²SCAN relaxation of the crystal, and its stresses in each functional, in the DFT code (2 atoms): 28 s on 16 vCPUs (AMD EPYC).", "r²SCAN relaxation of the clean face in the DFT code, 2 runs (10 to 12 atoms): 14 s each on 16 vCPUs (AMD EPYC).", "r²SCAN relaxation (80 atoms): 45 s on 16 vCPUs (AMD EPYC).", "r²SCAN single point, with a search for lower electronic states, in the DFT code, 12 runs (79 to 144 atoms): 24 to 183 s each on one H200.", "PBEsol single point, with a search for lower electronic states, in the DFT code, 12 runs (79 to 144 atoms): 14 to 27 s each on one H200.", "RPBE single point, with a search for lower electronic states, in the DFT code, 12 runs (79 to 144 atoms): 15 to 36 s each on one H200.", "r²SCAN vibrations in the DFT code, 4 runs (79 to 80 atoms): 54 to 505 s each on one H200.", "search for forms and paths on a learned potential, 2 runs (79 to 143 atoms): 100 to 182 s each on 16 vCPUs (Intel Xeon).", "r²SCAN single points on proposed structures in the DFT code, 2 runs (79 to 143 atoms): 19 to 22 s each on one H200.", "r²SCAN relaxation, 5 runs (79 to 144 atoms): 10 to 16 s each on one H200.", "r²SCAN climbing-image elastic band in the DFT code, 6 runs (79 to 143 atoms): 34 to 59 s each on one H200."]}